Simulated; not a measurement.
{"formula": "Ba2CaGa2P4", "space_group": "C2/m", "property": "electric field gradients and quadrupole couplings", "method": {"name": "r²SCAN+rVV10", "program": "dft", "known_error": "In our tests on 74 crystals, 83 quadrupole couplings of various elements lay typically 10% from the measured ones, and within 25% four times in five, though small ones can be far off."}, "notes": ["The gradients are for atoms at rest. Vzz is the tensor's principal value of largest size. A coupling is the size of eQVzz/h, for the isotope's tabulated quadrupole moment Q (Stone, IAEA, INDC(NDS)-0833, 2021). A site's number counts its element's sites in the structure's order."], "caution": "The crystal's structure or ground state is in some doubt; see the notes after the results.", "structure": {"cell": {"a": 15.546, "b": 4.024, "c": 7.554, "beta": 109.68}, "sites": [["Ba", "4i", 0.1253, 0, 0.549], ["Ca", "2a", 0, 0, 0], ["Ga", "4i", 0.3331, 0, 0.0229], ["P", "4i", 0.2109, 0, 0.1758], ["P", "4i", 0.4757, 0, 0.2511]], "relaxed_in": "r²SCAN+rVV10", "starting_structure": "a calculated one from the Alexandria database"}, "values": {"sites": {"Ba": {"Vzz_1e21_V_per_m2": -2.99, "asymmetry": 0.72, "isotope": "137Ba", "quadrupole_coupling_size_MHz": 17.1, "highest_NQR_line_MHz": 9.23}, "Ca": {"Vzz_1e21_V_per_m2": 4.27, "asymmetry": 0.0, "isotope": "43Ca", "quadrupole_coupling_size_MHz": 4.21, "highest_NQR_line_MHz": 0.903}, "Ga": {"Vzz_1e21_V_per_m2": -5.6, "asymmetry": 0.53, "Vzz_axis": "towards a neighbouring P", "isotope": "69Ga", "quadrupole_coupling_size_MHz": 23.2, "highest_NQR_line_MHz": 12.1}, "P1": {"Vzz_1e21_V_per_m2": 3.35, "asymmetry": 0.55}, "P2": {"Vzz_1e21_V_per_m2": 7.56, "asymmetry": 0.13}}}, "ground_state": {"method": "r²SCAN+rVV10", "program": "dft", "energy_above_hull_meV_per_atom": 0, "magnetic_order": "none"}, "notes_on_the_results": {"notes": ["By Löwdin's projections, Ga's p orbital along the axis of Vzz holds 0.66 electrons, and the two across it 0.61 each on average. These counts move charge from anions to cations, so they compare only between sites with like neighbours, and to about 0.03 electron. In our tests an imbalance of under 0.2 electron followed the gradient poorly.", "The remaining notes are on the crystal's structure and ground state.", "In r²SCAN+rVV10, a gap as narrow as this crystal's is often half the real one, or less."]}, "run_times": {"this_property": ["r²SCAN+rVV10 single point with electric field gradients (9 atoms, 200 k-points): 8 s on 16 vCPUs (AMD EPYC).", "r²SCAN+rVV10 single point (9 atoms, 200 k-points): 12 s on 16 vCPUs (AMD EPYC).", "Together these used 5.3 vCPU-minutes."]}}